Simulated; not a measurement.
{"formula": "Pd8AsP2", "space_group": "C2/m", "property": "optical response and colour of a metal", "method": {"name": "r²SCAN", "program": "dft", "known_error": "In our tests on 21 metals, its reflectance near 633 nm missed the measured one by 4 percentage points in the median, but by 19 to 28 in copper, TiN and AuAl₂, and in an earlier test by 38 in VN."}, "notes": ["The spectrum is that of independent particles, without local fields or spin–orbit coupling. The free electrons' damping isn't calculated, but taken as 0.1 eV. The transitions between bands are smeared by 0.1 eV, and their lifetimes, which would smooth peaks and dips, are left out.", "A reflectance is a flat surface's at normal incidence, and the colour is that of its mirror reflection in daylight. They and ε are means over polarisations. The film is free-standing and has that mean ε, and the sunlight is AM1.5G. The sphere is far smaller than the wavelength, and a value for a range is a mean over photon energy.", "The lowest plasmon is taken as the first energy at which ε₁ rises through zero with an ε₂ under 2, or under 5 if that zero is sharp. The strongest peak of energy loss can lie far higher. Over 8 eV ε₁ often grazes zero, so the plasmon can be many eV wide, and another zero could have counted. Its energy hasn't been tested against measurement."], "structure": {"cell": {"a": 14.733, "b": 4.011, "c": 5.915, "beta": 111.48}, "sites": [["Pd", "4i", 0.0897, 0, 0.4625], ["Pd", "4i", 0.18, 0, 0.9739], ["Pd", "4i", 0.3019, 0, 0.6749], ["Pd", "4i", 0.4598, 0, 0.1992], ["As", "2a", 0, 0, 0], ["P", "4i", 0.3241, 0, 0.3133]], "relaxed_in": "r²SCAN", "starting_structure": "a calculated one from the Alexandria database"}, "values": {"unscreened_plasma_energy_of_free_electrons_eV": 3.91, "least_unscreened_plasma_energy_over_polarisations_eV": 3.09, "polarisation_of_plasmon_and_onset": "in the direction in which the crystal conducts best", "lowest_plasmon_eV": 17.05, "interband_onset_eV": null, "reflectance_percent": {"450 nm": 44, "550 nm": 53, "633 nm": 57, "650 nm": 57}, "permittivity_at_633_nm": {"ε1": -3.4, "ε2": 20}, "interband_ε2": {"0.5 eV": 60, "0.75 eV": 39, "1 eV": 32, "1.25 eV": 25, "1.5 eV": 25, "2 eV": 19, "3 eV": 12, "5 eV": 7.1}, "plasmonic_quality_−ε1/ε2_at_633_nm": 0.17, "colour_CIELAB": {"L*": 78, "a*": 1, "b*": 9, "C*": 9}, "sunlight_absorbed_by_an_opaque_piece_percent": 43, "daylight_through_a_10_nm_film_percent": 28, "width_of_hyperbolic_range_eV": 0.0, "absorption_of_a_small_sphere_in_water_um2_per_um3": {"400 to 700 nm": 18, "700 to 1350 nm": 5.4}, "mean_interband_ε2_from_800_to_2500_nm": 34}, "ground_state": {"method": "r²SCAN", "program": "dft", "energy_above_hull_meV_per_atom": 31, "magnetic_order": "none"}, "notes_on_the_results": {"notes": ["The free electrons' plasma energy is 3.91 eV (4.3 along b, 4.3 at 18° from c and 3.1 at 39° from a). The plasmon is given for light polarised in the direction in which the crystal conducts best. That polarisation's ε₁ first rises through zero at 1.25 eV, but with an ε₂ of 25 that is too damped to count as a plasmon. The lowest zero that is sharp, or has little loss, is the plasmon at 17.05 eV.", "For light polarised in the direction in which the crystal conducts best, the ε₂ of the transitions between bands is already over 1 at 0.3 eV, the lowest energy that is looked at, so no onset is given. A clear window, in which it stays under 1 just above the plasmon, is looked for only where the plasmon lies under 5 eV.", "At 633 nm, depending on the polarisation, the reflectance runs from 55 to 60%, a contrast of 4 points by the unrounded values.", "The absorption of a small sphere of it in water has no strong, clear peak between 0.5 and 5 eV, but rises to 61 μm² per μm³ by 5 eV. The sphere's plasmon needs ε₁ near −3.5 and a small ε₂.", "From 2.50 eV to 3.93 eV, ε₁ is negative for one polarisation and positive for another, and that is the widest of several such stretches. But to count as hyperbolic it has to be larger in size than ε₂ in both, and no such range is 0.05 eV wide. Within that stretch it comes nearest at 2.65 eV, where ε is −2.1 + 12i at 9° from c and 1.7 + 10i along b."]}, "run_times": {"this_property": ["r²SCAN single point with independent-particle optics (11 atoms, 384 k-points, 176 bands, k·p interpolation between the k-points): 75 s on 16 vCPUs (AMD EPYC)."]}}